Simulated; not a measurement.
{"formula": "MgCd4Se5", "space_group": "R3m", "property": "Bader charges", "method": {"name": "r²SCAN+rVV10, with Bader's analysis of the density", "program": "our DFT code", "known_error": "In our tests on over 100 crystals, our DFT code's and VASP's mean charges of an element differed by 0.01 e in the median, and by about 0.3 e at most, in perchlorates, where our DFT code's match a calculation with all the electrons."}, "notes": ["Sites are numbered by element in the order of the structure's list, and are given only where an element's atoms differ by 0.05 e or more.", "A Bader charge is not an oxidation state: in a salt it's usually smaller, and in an alloy it also counts how the atoms share the space.", "Our own script averages the atoms' charges, and gives any maximum of the density on a bond between two like atoms of a non-metal or metalloid to those atoms.", "The remaining notes are on the crystal's structure and ground state.", "The gap in r²SCAN+rVV10 is typically 20 to 30% too narrow, by our tests."], "structure": {"cell": {"a": 4.291, "c": 52.52}, "sites": [["Mg", "3a", 0, 0, 0], ["Cd", "3a", 0, 0, 0.1998], ["Cd", "3a", 0, 0, 0.3981], ["Cd", "3a", 0, 0, 0.6005], ["Cd", "3a", 0, 0, 0.7991], ["Se", "3a", 0, 0, 0.1495], ["Se", "3a", 0, 0, 0.3477], ["Se", "3a", 0, 0, 0.5503], ["Se", "3a", 0, 0, 0.7488], ["Se", "3a", 0, 0, 0.9512]], "relaxed_in": "r²SCAN+rVV10", "starting_structure": "a calculated one from the Alexandria database"}, "values": {"mean_charges_e": {"Mg": 1.65, "Cd": 0.81, "Se": -0.98}, "charges_of_unlike_sites_e": {"Se1": -0.81, "Se2": -1.43, "Se3": -0.81, "Se4": -0.82, "Se5": -1.02}, "mean_basin_volumes_Å3": {"Mg": 7.0, "Cd": 22.1, "Se": 36.8}}, "ground_state": {"method": "r²SCAN+rVV10", "program": "our DFT code", "energy_above_hull_meV_per_atom": 7, "magnetic_order": "none"}, "run_times": {"this_property": ["Our DFT code, r²SCAN+rVV10 single point with Bader charges (10 atoms, 169 k-points): 43 s on 4 vCPUs (Intel Xeon)."]}}